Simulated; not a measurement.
{"formula": "SrMgPd2Ga", "space_group": "I-4m2", "property": "plasma frequency and Fermi velocity", "method": {"name": "r²SCAN", "program": "The DFT code and BoltzTraP2 26.3.1", "known_error": "In our tests on 28 metals, its plasma frequencies missed the measured ones by 13% in the median and were mostly too high, most of all in the magnets Fe and FeSn, at 1.7 and 2.6 times the measured."}, "notes": ["BoltzTraP2 interpolated the bands from 180 irreducible k-points. The sums over the Fermi surface are at 300 K, without spin–orbit coupling. The plasma frequency is Drude's, unscreened. All electrons are taken to have one mean free path λ, which isn't calculated. Correlations that make electrons heavier are left out."], "structure": {"cell": {"a": 4.277, "c": 11.422}, "sites": [["Sr", "2a", 0, 0, 0], ["Mg", "2c", 0, 0.5, 0.25], ["Pd", "4e", 0, 0, 0.3804], ["Ga", "2d", 0, 0.5, 0.75]], "relaxed_in": "r²SCAN", "starting_structure": "a calculated one from the Alexandria database"}, "values": {"plasma_frequency_eV": 5.28, "rms_fermi_velocity_1e5_m_per_s": 7.31, "resistivity_times_mean_free_path_1e-16_ohm_m2": 13.9, "lowest_plasma_frequency_eV": 4.53, "highest_plasma_frequency_eV": 5.62, "resistivity_times_mean_free_path_along_best_axis_1e-16_ohm_m2": 12.1, "resistivity_times_mean_free_path_along_worst_axis_1e-16_ohm_m2": 19.8}, "ground_state": {"method": "r²SCAN", "program": "dft", "energy_above_hull_meV_per_atom": 65, "magnetic_order": "none"}, "notes_on_the_results": {"notes": ["The plasma frequency is 5.62 eV in the ab plane and 4.53 along c, with a root mean square of 5.28. On their own k-mesh, these sums have 0.42 states per eV and atom at the Fermi level.", "The resistivity times λ is 12.1 × 10⁻¹⁶ Ω m² in the ab plane and 19.8 along c, with a harmonic mean of 13.9."]}, "run_times": {"this_property": ["r²SCAN single point with band energies, 3 runs (5 atoms, 512 k-points): from 13 s (bands at 87 k-points) to 28 s (bands at 320 k-points) on 4 vCPUs (AMD EPYC), summing to 59 s.", "BoltzTraP2, band interpolation and Boltzmann transport, 2 runs (5 atoms, 4 bands): 10 s (87 irreducible k-points) and 10 s (180 irreducible k-points) on 4 vCPUs (Intel Xeon).", "Together these used 5.3 vCPU-minutes."]}}